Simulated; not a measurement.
{"formula": "RbPoO2(OH)", "space_group": "P-1", "property": "refractive index and optical absorption", "method": {"name": "r²SCAN by independent particles, moved to HSE06's gap, without excitons, local fields, phonons or spin–orbit coupling", "program": "dft", "known_error": "In our tests on 54 crystals with direct gaps over 1.2 eV, it missed the refractive index measured below the gap by 3% on average, while Abbe numbers were about a quarter too high, and absorption near the edge was often only half the measured."}, "notes": ["If p, d or f levels of Po form a band edge, spin–orbit coupling mixes them, which can brighten a weak or forbidden transition, though not one that parity forbids, and can shrink the spread between polarisations.", "The onsets share the error of HSE06's gap. We have no test against measurement on compounds of Po or At, and in our tests on 56 of Tl, Pb or Bi, HSE06 without spin–orbit coupling missed the measured gap by 0.5 eV on average, and was usually too wide.", "Coordinates of k are in the reciprocal axes of the conventional cell.", "The remaining notes are on the crystal's structure and ground state.", "Nearly all the compounds of Po from which the hull is built are copies of like elements' compounds, so a missing competing phase is likelier than usual.", "Without spin–orbit coupling, the gap in r²SCAN of a compound of Pb, Bi or Po can be far wider than the real one, as it is in PbTe and Bi₂Te₃.", "With spin–orbit coupling a gap in r²SCAN is usually too narrow, so it needn't be nearer the real one than the gap without."], "caution": "Some of these results are doubtful; see the notes after them.", "structure": {"cell": {"a": 5.863, "b": 6.975, "c": 6.53, "alpha": 117.89, "beta": 114.54, "gamma": 93.41}, "sites": [["Rb", "2i", 0.1151, 0.3995, 0.2449], ["Po", "2i", 0.3487, 0.0432, 0.6817], ["O", "2i", 0.1462, 0.231, 0.5817], ["O", "2i", 0.3088, 0.8123, 0.2812], ["O", "2i", 0.4646, 0.7038, 0.8749], ["H", "2i", 0.3872, 0.5463, 0.8153]], "relaxed_in": "r²SCAN", "starting_structure": "a guess, made by putting other elements into another crystal's structure, with its cell estimated from like compounds, by learned potentials and a fit to DFT's volumes"}, "values": {"refractive_index_at_long_wavelengths": 1.88, "electronic_permittivity": 3.52, "refractive_index_at_589_nm": 1.92, "refractive_index_at_589_nm_by_polarisation": {"at 13° from b": 1.84, "at 43° from a": 1.95, "at 47° from a": 1.97}, "birefringence_at_long_wavelengths": 0.117, "birefringence_at_589_nm": 0.135, "abbe_number": 27, "onset_of_direct_absorption_at_1_per_μm_eV": 4.97, "onset_above_band_gap_eV": 0.54, "onset_of_direct_absorption_at_10_per_μm_eV": 5.25, "direct_absorption_at_589_nm_per_μm": 0, "efficiency_of_an_ideal_solar_cell_0.5_μm_thick_by_direct_absorption_percent": 0.0}, "ground_state": {"method": "r²SCAN", "program": "dft", "energy_above_hull_meV_per_atom": 0, "magnetic_order": "none"}, "notes_on_the_results": {"notes": ["Every transition is moved up by 0.78 eV, which makes the least direct gap 4.79 eV, as in HSE06. The band gap in HSE06 is 4.44 eV, and without phonons nothing is absorbed between the two.", "The transition across r²SCAN's least direct gap, at the zone-boundary point k = (0, 0.5, 0), is forbidden or nearly so: its Kane energy 2|p|²/m is under 0.01 eV. The first transition at that point whose mean Kane energy is 1 eV or more lies 0.27 eV higher.", "Some polarisation reaches 1 per μm at 4.88 eV, and at 5.27 eV all of them do, a spread of 0.38 eV. The first polarisation lies at 44° from a and the last at 43° from b, 77° apart.", "Up to 12 eV, the mean ε₂, smoothed by 0.1 eV, has peaks of 5.6 at 6.1 eV and 3.5 at 9.5 eV.", "Spin–orbit coupling, which is left out, narrows the least direct gap by 0.36 eV, and may move the onsets by as much."]}, "run_times": {"this_property": ["HSE06 single point with band energies (12 atoms, 36 k-points, bands at 5 k-points): 22 s on 16 vCPUs (Intel Xeon).", "r²SCAN single point with independent-particle optics, 2 runs (12 atoms, 100 k-points): 44 s (1 k-point for the optics, 23 empty bands) and 13 min (42 empty bands, k·p interpolation between the k-points) on 4 vCPUs (Intel Xeon).", "Together these used 59 vCPU-minutes."]}}